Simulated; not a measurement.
{"material": "amorphous SiO₂/largely crystalline HfO₂ with an oxide layer of 50% Mg and 50% Rb", "family": "dipole layers between amorphous silica and largely crystalline hafnia", "design": {"dopant": "Rb", "codopant": "Mg", "share": 50}, "added_cations_1e14_per_cm2": {"Mg": 3.63, "Rb": 3.63}, "method": "Learned potentials made this structure. NEP89 quenched the two films, and PET-MAD relaxed them, and then, with every mass set to 25 u, melted the middle of the stack at 5000 K, held it at 3200 K for 4.5 ps, cooled it to 1400 K in 9 ps and then to 100 K, and relaxed it. r²SCAN at 500 eV (PAW, Γ point, dipole correction) then relaxed it for up to 12 steps, towards 0.12 eV/Å. Atoms tagged 0 stayed where the potentials put them, and those tagged 2 moved as one body. The undoped stacks' and crystalline oxides' values were calculated beforehand in the DFT code, with the same PAW files. A threshold shift is the vacuum step of a blank, which is the same stack with a layer of HfO₂, less this stack's.", "check_against_measurements": "This method missed its check: for six elements, differences between mean shifts were 0.32 V off, where 0.25 was allowed and predicting no change gives 0.44. That supports a large change's direction, and not its size. The other quantities are unchecked. No measured shift was compared for Rb.", "limits": "There is no silicon channel, gate metal or fixed charge, and the layer was put at the interface by hand. The potentials have no explicit long-range electrostatics. PET-MAD's energies favour large dipoles more than r²SCAN's do, so it probably exaggerates differences between layers. The slab's free faces can set its gap. The melt's height is fixed by an assumed volume for each oxide, which the added thickness mostly repeats.", "note": "This is one small glass. Its step scatters from glass to glass by 0.6 to 1.2 V, depending on the layer, so only the mean of many is a prediction. A state's shares are as the DFT code divides it among the atoms, and another division would give other shares.", "zero_of_the_shifts": "The blank only adds HfO₂ to HfO₂, which should shift nothing, yet its vacuum step lies 0.26 ± 0.05 V from that of the stack with no layer, for an unknown cause. So the zero of these shifts is unsure by about that much, and those from the blank were mostly more negative than the measured ones.", "threshold_shift_of_all_cells_V": {"mean": -1.329, "standard_error": 0.092, "cells": 126, "mean_from_the_stack_with_no_layer": -1.071}, "r2SCAN": {"vacuum_step_hafnia_less_silica_eV": -1.917, "slab_gap_eV": 2.657, "highest_filled_state_shares": {"Si": 0.04, "O": 0.95, "Hf": 0.0, "Rb": 0.0, "Mg": 0.0}, "lowest_empty_state_shares": {"Si": 0.0, "O": 0.42, "Hf": 0.56, "Rb": 0.01, "Mg": 0.01}, "threshold_shift_V": 0.122, "largest_force_left_eV_per_angstrom": 0.11, "dopants": {"Mg": {"effective_coordination_number": 3.45, "oxygen_bond_angstrom": 1.962, "share_of_its_oxygens_on_Si": 0.23, "share_of_its_oxygens_on_Hf": 0.77}, "Rb": {"effective_coordination_number": 6.29, "oxygen_bond_angstrom": 2.954, "share_of_its_oxygens_on_Si": 0.35, "share_of_its_oxygens_on_Hf": 0.65}}, "Si_O_Si_bridges": 46, "oxygens_on_one_Si": 4, "O_O_bonds": 0}, "structure_from_the_learned_potentials": {"cell_angstrom": [10.5, 10.5, 29.0], "elements": "Si O O Si O O Si O O O O O O O O O O O Si Si O Si O O O O Si Si O O Si O O Si Si O Si O Si Si O O O O Si Si O O O O O O O Si Si O O O Si Si Si O O Si O O O Si O O O Si O O O O Hf O O O O Hf O O O O Hf O O O O O O Hf O Hf O O Hf O O O O Hf Hf Hf Hf Hf O Hf Hf Hf Hf O Hf Hf Hf O Hf O O O O Hf O Hf O O O O O O O O O O Hf O O Hf O Hf O O O O Rb Rb Mg Mg Mg Rb Mg O O O Rb O", "tags": "00100110100011011001000010011011101100100111100001101101110010010111010111121121111211222212122221221222112121112122112211122111221212221122211211111111111111", "positions_angstrom": [[9.808, 4.388, 6.18], [6.827, 3.411, 7.974], [9.55, 6.395, 12.247], [0.954, 9.727, 6.628], [6.502, 7.398, 5.632], [4.914, 6.823, 9.996], [2.992, 4.507, 9.288], [2.878, 5.903, 8.536], [8.654, 7.433, 9.98], [0.759, 0.532, 5.642], [5.803, 4.938, 6.184], [9.678, 7.114, 7.636], [4.971, 5.394, 12.568], [4.14, 1.081, 11.761], [9.866, 4.404, 7.795], [2.889, 8.314, 9.347], [9.357, 1.48, 12.076], [4.779, 7.23, 7.469], [6.358, 0.833, 6.616], [8.52, 0.249, 11.381], [8.28, 4.0, 5.786], [10.03, 7.358, 6.072], [0.396, 3.266, 5.687], [7.738, 0.859, 7.514], [6.338, 4.437, 10.42], [0.888, 8.255, 5.946], [6.811, 3.658, 6.378], [9.998, 6.864, 10.757], [2.321, 9.819, 11.427], [4.859, 0.7, 7.332], [0.113, 4.182, 9.179], [3.029, 7.278, 11.886], [5.861, 2.85, 12.441], [3.263, 0.778, 7.766], [5.822, 3.445, 9.232], [3.064, 4.662, 10.896], [3.914, 7.117, 8.812], [10.159, 9.804, 7.65], [5.679, 1.568, 11.448], [6.037, 6.415, 6.827], [4.265, 3.652, 8.793], [9.436, 5.167, 14.625], [5.838, 1.966, 9.899], [1.635, 3.712, 8.955], [3.344, 5.649, 12.14], [0.844, 1.93, 6.492], [7.196, 6.24, 7.986], [6.655, 10.052, 5.635], [10.175, 5.834, 5.506], [1.497, 1.845, 11.506], [0.058, 5.564, 10.002], [2.39, 1.992, 7.055], [0.677, 7.943, 10.815], [2.71, 0.828, 10.966], [7.415, 8.677, 6.029], [8.825, 9.466, 12.266], [9.967, 3.047, 10.135], [3.039, 0.935, 9.386], [9.21, 0.554, 8.161], [8.287, 7.394, 8.404], [10.474, 2.529, 11.579], [6.299, 2.237, 5.771], [8.869, 8.301, 5.384], [2.26, 8.295, 10.836], [10.222, 1.77, 7.692], [7.61, 4.757, 12.734], [6.871, 0.483, 11.659], [6.174, 4.402, 12.036], [7.6, 8.695, 7.671], [8.917, 0.299, 9.772], [2.43, 9.941, 7.296], [9.212, 5.013, 13.05], [5.432, 2.495, 16.197], [0.452, 2.841, 15.531], [8.118, 2.868, 16.816], [6.298, 9.024, 23.604], [8.247, 6.509, 19.496], [9.512, 7.995, 19.974], [2.8, 9.026, 23.606], [0.969, 0.802, 17.51], [7.684, 8.022, 18.17], [6.497, 7.878, 16.595], [10.042, 2.574, 18.628], [4.545, 6.621, 21.602], [6.2, 5.787, 15.972], [4.506, 1.066, 18.498], [4.543, 2.623, 23.178], [9.796, 6.585, 23.563], [1.047, 9.346, 21.793], [2.797, 3.772, 23.616], [4.764, 7.456, 17.743], [6.294, 1.33, 23.549], [3.015, 4.534, 15.855], [2.797, 10.461, 22.073], [1.039, 1.375, 21.593], [6.299, 10.461, 22.076], [4.543, 1.37, 21.592], [2.381, 5.278, 13.343], [9.798, 10.465, 22.079], [9.798, 9.028, 23.611], [9.485, 4.998, 19.975], [4.548, 9.344, 21.787], [8.047, 1.374, 21.597], [4.548, 7.877, 23.183], [3.924, 9.449, 18.213], [8.352, 3.54, 18.817], [1.044, 2.623, 23.183], [9.884, 1.618, 16.536], [6.292, 3.772, 23.606], [1.038, 1.372, 19.409], [1.081, 8.41, 19.754], [6.348, 1.243, 17.501], [8.05, 7.877, 23.183], [4.591, 4.373, 18.421], [6.295, 5.212, 22.082], [2.796, 5.212, 22.088], [4.445, 2.674, 19.674], [6.572, 2.583, 19.109], [1.048, 7.879, 23.188], [9.795, 1.332, 23.554], [10.014, 10.371, 15.45], [2.334, 10.238, 19.746], [2.877, 5.299, 20.075], [9.797, 5.215, 22.089], [8.05, 6.623, 21.601], [8.248, 9.677, 19.301], [10.04, 10.462, 19.971], [6.482, 10.182, 19.929], [8.048, 4.097, 21.796], [8.051, 9.346, 21.79], [2.531, 2.65, 19.553], [2.797, 6.584, 23.559], [2.872, 9.49, 16.647], [2.793, 1.33, 23.544], [1.046, 4.098, 21.801], [6.3, 6.581, 23.554], [4.391, 6.317, 19.476], [3.086, 7.923, 19.509], [4.542, 4.094, 21.791], [8.045, 2.626, 23.183], [9.794, 3.774, 23.615], [4.811, 4.357, 16.455], [5.7, 9.793, 17.022], [1.043, 6.626, 21.605], [8.23, 0.415, 17.738], [10.312, 3.824, 12.6], [1.17, 4.913, 18.04], [3.358, 7.406, 14.877], [1.308, 4.327, 14.619], [8.046, 4.784, 15.949], [0.908, 9.562, 16.653], [3.022, 1.378, 15.06], [8.84, 9.414, 14.202], [0.696, 8.171, 17.919], [8.27, 5.284, 17.827], [7.381, 8.439, 14.994], [6.433, 7.928, 11.852], [6.368, 5.707, 19.963]]}, "structure_after_r2SCAN": {"cell_angstrom": [10.5, 10.5, 29.0], "elements": "Si O O Si O O Si O O O O O O O O O O O Si Si O Si O O O O Si Si O O Si O O Si Si O Si O Si Si O O O O Si Si O O O O O O O Si Si O O O Si Si Si O O Si O O O Si O O O Si O O O O Hf O O O O Hf O O O O Hf O O O O O O Hf O Hf O O Hf O O O O Hf Hf Hf Hf Hf O Hf Hf Hf Hf O Hf Hf Hf O Hf O O O O Hf O Hf O O O O O O O O O O Hf O O Hf O Hf O O O O Rb Rb Mg Mg Mg Rb Mg O O O Rb O", "tags": "00100110100011011001000010011011101100100111100001101101110010010111010111121121111211222212122221221222112121112122112211122111221212221122211211111111111111", "positions_angstrom": [[9.808, 4.388, 6.18], [6.827, 3.411, 7.974], [9.589, 6.413, 12.222], [0.954, 9.727, 6.628], [6.502, 7.398, 5.632], [4.885, 6.774, 10.002], [2.992, 4.504, 9.275], [2.878, 5.903, 8.536], [8.662, 7.445, 9.974], [0.759, 0.532, 5.642], [5.803, 4.938, 6.184], [9.678, 7.114, 7.636], [5.036, 5.411, 12.532], [4.16, 1.086, 11.757], [9.866, 4.404, 7.795], [2.917, 8.336, 9.33], [9.385, 1.47, 12.064], [4.779, 7.23, 7.469], [6.358, 0.833, 6.616], [8.536, 0.255, 11.355], [8.28, 4.0, 5.786], [10.03, 7.358, 6.072], [0.396, 3.266, 5.687], [7.738, 0.859, 7.514], [6.386, 4.428, 10.403], [0.888, 8.255, 5.946], [6.811, 3.658, 6.378], [10.02, 6.883, 10.727], [2.335, 9.833, 11.412], [4.859, 0.7, 7.332], [0.116, 4.184, 9.173], [3.074, 7.316, 11.862], [5.88, 2.862, 12.433], [3.263, 0.778, 7.766], [5.823, 3.445, 9.228], [3.097, 4.648, 10.876], [3.914, 7.117, 8.812], [10.159, 9.804, 7.65], [5.7, 1.572, 11.445], [6.037, 6.415, 6.827], [4.265, 3.652, 8.793], [9.613, 5.124, 14.547], [5.842, 1.968, 9.898], [1.635, 3.707, 8.958], [3.414, 5.683, 12.065], [0.844, 1.93, 6.492], [7.196, 6.24, 7.986], [6.655, 10.052, 5.635], [10.175, 5.834, 5.506], [1.519, 1.844, 11.469], [0.062, 5.572, 9.983], [2.39, 1.992, 7.055], [0.709, 7.95, 10.785], [2.735, 0.834, 10.952], [7.415, 8.677, 6.029], [8.878, 9.421, 12.13], [9.955, 3.039, 10.108], [3.06, 0.938, 9.38], [9.21, 0.554, 8.161], [8.287, 7.394, 8.404], [10.496, 2.509, 11.533], [6.299, 2.237, 5.771], [8.869, 8.301, 5.384], [2.289, 8.313, 10.817], [10.222, 1.77, 7.692], [7.688, 4.715, 12.713], [6.899, 0.497, 11.671], [6.233, 4.403, 12.015], [7.6, 8.695, 7.671], [8.914, 0.322, 9.757], [2.43, 9.941, 7.296], [9.297, 5.006, 12.987], [5.664, 2.28, 15.96], [0.603, 2.667, 15.277], [8.317, 2.658, 16.604], [6.577, 8.866, 23.317], [8.52, 6.326, 19.214], [9.799, 7.804, 19.687], [3.079, 8.869, 23.319], [1.218, 0.632, 17.232], [7.943, 7.838, 17.902], [6.72, 7.68, 16.355], [10.283, 2.386, 18.387], [4.824, 6.464, 21.315], [6.394, 5.577, 15.752], [4.764, 0.894, 18.261], [4.822, 2.466, 22.891], [10.075, 6.428, 23.276], [1.325, 9.188, 21.506], [3.075, 3.614, 23.329], [4.973, 7.29, 17.461], [6.573, 1.173, 23.262], [3.216, 4.267, 15.602], [3.076, 10.303, 21.786], [1.318, 1.218, 21.306], [6.577, 10.304, 21.789], [4.821, 1.213, 21.305], [2.43, 5.31, 13.254], [10.077, 10.308, 21.792], [10.077, 8.871, 23.324], [9.762, 4.827, 19.702], [4.826, 9.186, 21.5], [8.326, 1.217, 21.31], [4.827, 7.72, 22.896], [4.182, 9.304, 17.962], [8.595, 3.35, 18.585], [1.323, 2.466, 22.896], [10.094, 1.414, 16.3], [6.57, 3.614, 23.319], [1.307, 1.206, 19.121], [1.354, 8.236, 19.483], [6.598, 1.057, 17.269], [8.328, 7.72, 22.896], [4.848, 4.197, 18.147], [6.574, 5.054, 21.795], [3.074, 5.055, 21.801], [4.701, 2.514, 19.415], [6.814, 2.406, 18.887], [1.326, 7.722, 22.901], [10.074, 1.175, 23.266], [10.233, 10.168, 15.22], [2.606, 10.081, 19.462], [3.143, 5.14, 19.792], [10.076, 5.058, 21.802], [8.329, 6.466, 21.314], [8.523, 9.484, 19.034], [10.327, 10.271, 19.685], [6.753, 10.002, 19.642], [8.326, 3.94, 21.509], [8.33, 9.189, 21.504], [2.788, 2.492, 19.262], [3.076, 6.427, 23.272], [3.139, 9.374, 16.399], [3.071, 1.172, 23.257], [1.325, 3.941, 21.514], [6.579, 6.424, 23.266], [4.654, 6.148, 19.189], [3.364, 7.77, 19.28], [4.821, 3.937, 21.504], [8.324, 2.468, 22.896], [10.073, 3.617, 23.328], [5.019, 4.128, 16.184], [5.967, 9.611, 16.792], [1.322, 6.469, 21.318], [8.493, 0.225, 17.486], [10.391, 3.821, 12.525], [1.414, 4.729, 17.769], [3.516, 7.17, 14.864], [1.387, 4.19, 14.388], [8.203, 4.564, 15.751], [1.172, 9.389, 16.392], [3.177, 1.257, 14.818], [9.044, 9.195, 14.022], [1.019, 7.965, 17.639], [8.516, 5.085, 17.581], [7.552, 8.242, 14.744], [6.422, 7.954, 11.82], [6.634, 5.542, 19.687]]}, "run_times": ["melt and quench of 2 cells with the learned potential PET-MAD, 64 runs (158 atoms): 4,064 to 5,571 s each on 4 vCPUs (AMD EPYC).", "r²SCAN relaxation, 126 runs (158 atoms): 115 to 1,168 s each on 16 vCPUs (AMD EPYC, Intel Xeon).", "HSE06 single point, 4 runs (158 atoms): 514 to 966 s each on 16 vCPUs (AMD EPYC, Intel Xeon)."]}